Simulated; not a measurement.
{"formula": "KSrOsO4", "space_group": "I4mm", "property": "magnetic ground state among collinear orders", "method": {"name": "r²SCAN", "program": "dft", "known_error": "On insulators without a U in our tests, it told rightly whether a magnet has a net moment or is an antiferromagnet in 124 of 135, missed measured ordered moments by 0.4 μB on average, and gave an order to 9 of 22 that really have none. Its competing phases and elements may have used any of our builds. Put on one zero, their energies agreed within 0.13 meV per atom in nine of ten, but about one magnetic run in fifty ended in another state."}, "notes": ["The moments are spins alone, and a site's is that within a sphere whose radius is about 0.4 of its atom's shortest bond. That holds only a third to three quarters of a 4d or 5d ion's spin.", "A label such as O1 counts that element's sites, in the structure's order.", "The values with spin–orbit coupling rest on a further run, with no atom moved and the spins started along c. All the others leave it out.", "The magnetic orders were compared without spin–orbit coupling, which is strong on Os, and can change which is lowest."], "caution": "Some of these results are doubtful; see the notes after them.", "structure": {"cell": {"a": 3.881, "c": 12.917}, "sites": [["K", "2a", 0, 0, 0], ["Sr", "2a", 0, 0, 0.3027], ["Os", "2a", 0, 0, 0.6465], ["O", "2a", 0, 0, 0.497], ["O", "2a", 0, 0, 0.8019], ["O", "4b", 0, 0.5, 0.1551]], "relaxed_in": "r²SCAN", "starting_structure": "a calculated one from the Alexandria database"}, "values": {"magnetic_order": "antiferromagnetic", "kind_of_order_is_decided_in_this_method": true, "net_moment_μB_per_formula_unit": 0.0, "site_moments_μB": {"Os": [1.12, -1.12], "O1": [0.24, -0.24], "O2": [0.09, -0.09]}, "with_spin_orbit": {"sizes_of_spin_moments_μB": {"Os": 1.07, "O": {"from": 0.0, "to": 0.23}}}, "without_it_on_the_same_k_points": {"sizes_of_spin_moments_μB": {"Os": 1.12, "O": {"from": 0.0, "to": 0.24}}}, "list_of_orders": [{"order": "the ground state's order (spins opposed in all of the Os–Os pairs at 3.91 Å and half at 6.98 Å)", "energy_meV_per_magnetic_atom": -148}, {"order": "spins opposed in half of the Os–Os pairs at 3.91 Å and half at 6.98 Å", "energy_meV_per_magnetic_atom": -30}, {"order": "spins opposed in none of the Os–Os pairs at 3.91 Å and all at 6.98 Å", "energy_meV_per_magnetic_atom": -1.1}, {"order": "parallel spins", "energy_meV_per_magnetic_atom": 0}]}, "ground_state": {"method": "r²SCAN", "program": "dft", "energy_above_hull_meV_per_atom": 12}, "notes_on_the_results": {"notes": ["By their coarse meshes of k-points, the list's energies can be several meV off.", "Spins are opposed in all of the Os–Os pairs at 3.88 Å and in none at 5.49 Å. The spins form alternating (110) layers, 2.7 Å apart. The pairs that O bridges at over 140° are Os–O–Os at 3.88 Å (173°), all opposed.", "This is the lowest state found from five collinear starts. The list's distances and energies, per Os, are from rougher runs with fewer k-points, on the structure relaxed from parallel spins. With the two compared states relaxed and with the full k-points, this state lies 178 meV per Os below parallel spins. The list leaves out the state without moments, which lies at +364. In the list, the states at −30, −1.1 and 0 are metals.", "Without a U, the gap in r²SCAN of a compound with moments on an open d shell can be several times too narrow."]}}